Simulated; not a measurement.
{"formula": "ZrPd2Zn2", "space_group": "C2/m", "property": "electric field gradients and quadrupole couplings", "method": {"name": "r²SCAN", "program": "our DFT code", "known_error": "In our tests on 74 crystals, 83 quadrupole couplings of various elements lay typically 10% from the measured ones, and within 25% four times in five, though small ones can be far off."}, "notes": ["The gradients are for atoms at rest. Vzz is the tensor's principal value of largest size. A coupling is the size of eQVzz/h, for the isotope's tabulated quadrupole moment Q (Stone, IAEA, INDC(NDS)-0833, 2021).", "The gradient at Pd is what is left of large parts that cancel. In our repeats of gradients over 0.3 × 10²¹ V/m² that passed our other checks, our DFT code's and VASP's sizes differed by over a quarter at 3 of 36 sites of Pd and 12 of 55 of Pt."], "caution": "Some of these results are doubtful; see the notes after them.", "structure": {"cell": {"a": 8.686, "b": 4.099, "c": 6.095, "beta": 133.77}, "sites": [["Zr", "2a", 0, 0, 0], ["Pd", "4i", 0.2082, 0, 0.7908], ["Zn", "4i", 0.4221, 0, 0.6109]], "relaxed_in": "r²SCAN", "starting_structure": "a calculated one from the Alexandria database"}, "values": {"sites": {"Zr": {"Vzz_1e21_V_per_m2": 9.59, "asymmetry": 0.38, "isotope": "91Zr", "quadrupole_coupling_size_MHz": 40.8, "highest_NQR_line_MHz": 11.9}, "Pd": {"Vzz_1e21_V_per_m2": -4.31, "asymmetry": 0.25, "isotope": "105Pd", "quadrupole_coupling_size_MHz": 68.8, "highest_NQR_line_MHz": 20.4}, "Zn": {"Vzz_1e21_V_per_m2": -1.37, "asymmetry": 0.53, "Vzz_axis": "at 40° to its shortest bond (to Zn)", "isotope": "67Zn", "quadrupole_coupling_size_MHz": 4.05, "highest_NQR_line_MHz": 1.16}}}, "ground_state": {"method": "r²SCAN", "program": "our DFT code", "energy_above_hull_meV_per_atom": 55, "magnetic_order": "none"}, "notes_on_the_results": {"notes": ["At Zr and Pd, a coarser mesh of k-points may change the gradient by up to a quarter, or by 0.04 × 10²¹ V/m² where it is small."]}, "run_times": {"this_property": ["Our DFT code, r²SCAN single point with electric field gradients, 2 runs (5 atoms): 10 s (2,592 k-points) and 28 s (5,324 k-points) on 16 vCPUs (AMD EPYC)."]}}